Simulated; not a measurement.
{"formula": "La2Ge2Se", "space_group": "R-3m", "property": "plasma frequency and Fermi velocity", "method": {"name": "r²SCAN+rVV10", "program": "The DFT code and BoltzTraP2 26.3.1", "known_error": "In our tests on 28 metals, its plasma frequencies missed the measured ones by 13% in the median and were mostly too high, most of all in the magnets Fe and FeSn, at 1.7 and 2.6 times the measured."}, "notes": ["BoltzTraP2 interpolated the bands from 1248 irreducible k-points. The sums over the Fermi surface are at 300 K, without spin–orbit coupling. The plasma frequency is Drude's, unscreened. All electrons are taken to have one mean free path λ, which isn't calculated. Correlations that make electrons heavier are left out."], "values": {"plasma_frequency_eV": 3.71, "rms_fermi_velocity_1e5_m_per_s": 5.69, "resistivity_times_mean_free_path_1e-16_ohm_m2": 23.4, "lowest_plasma_frequency_eV": 1.88, "highest_plasma_frequency_eV": 4.34, "resistivity_times_mean_free_path_along_best_axis_1e-16_ohm_m2": 17.7, "resistivity_times_mean_free_path_along_worst_axis_1e-16_ohm_m2": 67.7}, "structure": {"cell": {"a": 4.339, "c": 23.641}, "sites": [["La", "6c", 0, 0, 0.4123], ["Ge", "6c", 0, 0, 0.1725], ["Se", "3a", 0, 0, 0]], "relaxed_in": "r²SCAN+rVV10", "starting_structure": "a calculated one from the Alexandria database"}, "ground_state": {"method": "r²SCAN+rVV10", "program": "dft", "energy_above_hull_meV_per_atom": 7, "magnetic_order": "none"}, "notes_on_the_results": {"notes": ["The plasma frequency is 4.34 eV in the ab plane and 1.88 along c, with a root mean square of 3.71. On their own k-mesh, these sums have 0.42 states per eV and atom at the Fermi level.", "The resistivity times λ is 17.7 × 10⁻¹⁶ Ω m² in the ab plane and 67.7 along c, with a harmonic mean of 23.4."]}, "run_times": {"this_property": ["r²SCAN+rVV10 single point with band energies, 2 runs (5 atoms, 392 k-points): 10 s (bands at 66 k-points) and 16 s (bands at 169 k-points) on 4 vCPUs (AMD EPYC).", "r²SCAN+rVV10 single point with band energies, 5 runs (5 atoms, 392 k-points): from 7 s (bands at 320 k-points) to 14 s (bands at 1,248 k-points) on 16 vCPUs (AMD EPYC), summing to 47 s.", "BoltzTraP2, band interpolation and Boltzmann transport, 4 runs (5 atoms, 4 bands): from 7 s (169 irreducible k-points) to 13 s (1,248 irreducible k-points) on 4 vCPUs (AMD EPYC), summing to 37 s.", "Together these used 17 vCPU-minutes."]}}